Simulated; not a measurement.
{"formula": "Sc2PtCu2AuAl2", "space_group": "P-4m2", "property": "plasma frequency and Fermi velocity", "method": {"name": "r²SCAN", "program": "The DFT code and BoltzTraP2 26.3.1", "known_error": "In our tests on 28 metals, its plasma frequencies missed the measured ones by 13% in the median and were mostly too high, most of all in the magnets Fe and FeSn, at 1.7 and 2.6 times the measured."}, "notes": ["BoltzTraP2 interpolated the bands from 396 irreducible k-points. The sums over the Fermi surface are at 300 K, without spin–orbit coupling. The plasma frequency is Drude's, unscreened. All electrons are taken to have one mean free path λ, which isn't calculated. Correlations that make electrons heavier are left out."], "values": {"plasma_frequency_eV": 4.82, "rms_fermi_velocity_1e5_m_per_s": 5.46, "resistivity_times_mean_free_path_1e-16_ohm_m2": 12.2, "lowest_plasma_frequency_eV": 4.78, "highest_plasma_frequency_eV": 4.84, "resistivity_times_mean_free_path_along_best_axis_1e-16_ohm_m2": 11.8, "resistivity_times_mean_free_path_along_worst_axis_1e-16_ohm_m2": 12.9}, "structure": {"cell": {"a": 4.461, "c": 6.333}, "sites": [["Sc", "2g", 0, 0.5, 0.2462], ["Pt", "1a", 0, 0, 0], ["Cu", "1b", 0.5, 0.5, 0], ["Cu", "1d", 0, 0, 0.5], ["Au", "1c", 0.5, 0.5, 0.5], ["Al", "2g", 0, 0.5, 0.7579]], "relaxed_in": "r²SCAN", "starting_structure": "a calculated one from the Open Quantum Materials Database"}, "ground_state": {"method": "r²SCAN", "program": "dft", "energy_above_hull_meV_per_atom": 70, "magnetic_order": "none"}, "notes_on_the_results": {"notes": ["The plasma frequency is 4.84 eV in the ab plane and 4.78 along c, with a root mean square of 4.82. On their own k-mesh, these sums have 0.47 states per eV and atom at the Fermi level.", "The resistivity times λ is 11.8 × 10⁻¹⁶ Ω m² in the ab plane and 12.9 along c, with a harmonic mean of 12.2."]}, "run_times": {"this_property": ["r²SCAN single point with band energies, 2 runs (8 atoms, 392 k-points): 19 s (bands at 72 k-points) and 28 s (bands at 168 k-points) on 4 vCPUs (AMD EPYC).", "r²SCAN single point with band energies, 3 runs (8 atoms, 392 k-points): from 11 s (bands at 396 k-points) to 17 s (bands at 320 k-points) on 16 vCPUs (AMD EPYC), summing to 44 s.", "BoltzTraP2, band interpolation and Boltzmann transport, 3 runs (8 atoms, 6 bands): from 8 s (72 irreducible k-points) to 8 s (396 irreducible k-points) on 4 vCPUs (AMD EPYC), summing to 24 s.", "Together these used 16 vCPU-minutes."]}}